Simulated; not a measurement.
{"formula": "VTe2", "space_group": "P6_3/mmc", "property": "electric field gradients and quadrupole couplings", "method": {"name": "r²SCAN+rVV10", "program": "dft", "known_error": "In our tests on 74 crystals, none a known magnet or with a U, 83 quadrupole couplings lay typically 10% from the measured ones, but small ones can be far off, and in four salts with nearly degenerate d orbitals Fe's Mössbauer splittings were mostly 1.6 to 3 times too large."}, "notes": ["The gradients are for atoms at rest. Vzz is the tensor's principal value of largest size. A coupling is the size of eQVzz/h, for the isotope's tabulated quadrupole moment Q (Stone, IAEA, INDC(NDS)-0833, 2021). A site's number counts its element's sites in the structure's order.", "Spin–orbit coupling is left out, which can move the gradients at and beside Te. In our tests it moved some heavy elements' by next to nothing, and Bi's in Bi₂Se₃ by over half.", "The gradients are those of the magnetic state, whose order, uneven filling of the orbitals or slight distortion can give a site a gradient or an asymmetry that the structure's symmetry forbids. Where it makes a site's atoms differ, the largest is given. An NQR line leaves out the hyperfine field of that order, which would split it.", "The remaining notes are on the crystal's structure and ground state.", "r²SCAN+rVV10 can give a metal moments that are too large, or that the real one lacks, and can choose the wrong order.", "r²SCAN's large moments on V made several metals' volumes over 5% too large in our tests."], "caution": "Some of these results are doubtful; see the notes after them.", "values": {"sites": {"V1": {"Vzz_1e21_V_per_m2": 2.99, "asymmetry": 0.67, "Vzz_axis": "at 24° to its shortest bond (to Te)", "isotope": "51V", "quadrupole_coupling_size_MHz": 3.76, "highest_NQR_line_MHz": 0.767}, "V2": {"Vzz_1e21_V_per_m2": -6.14, "asymmetry": 0.06, "Vzz_axis": "along c", "isotope": "51V", "quadrupole_coupling_size_MHz": 7.71, "highest_NQR_line_MHz": 1.65}, "Te1": {"Vzz_1e21_V_per_m2": -12.5, "asymmetry": 0.28}, "Te2": {"Vzz_1e21_V_per_m2": -6.37, "asymmetry": 0.2}}}, "structure": {"cell": {"a": 3.698, "c": 26.074}, "sites": [["V", "2a", 0, 0, 0], ["V", "2b", 0, 0, 0.25], ["Te", "4f", "1/3", "2/3", 0.064], ["Te", "4f", "1/3", "2/3", 0.6854]], "relaxed_in": "r²SCAN+rVV10", "starting_structure": "a guess, made by putting other elements into a known structure and scaling its cell"}, "ground_state": {"method": "r²SCAN+rVV10", "program": "dft", "energy_above_hull_meV_per_atom": 121, "magnetic_order": "ferrimagnetic", "kind_of_order_is_decided_in_this_method": false}, "notes_on_the_results": {"notes": ["At V1, a coarser mesh of k-points changes the gradient by 6%.", "By Löwdin's projections, V1's d orbitals hold 3.88 electrons, and dxy + dx²−y² − (dxz + dyz)/2 − dz² is +0.17, with z along the axis of Vzz; V2's d orbitals hold 3.91 electrons, and dxy + dx²−y² − (dxz + dyz)/2 − dz² is −0.26, with z along the axis of Vzz. These counts move charge from anions to cations, so they compare only between sites with like neighbours, and to about 0.03 electron. A positive imbalance makes Vzz more positive, but uneven p orbitals, which aren't counted, often outweigh it.", "At Te1 and Te2, a coarser mesh of k-points may change the gradient by up to a quarter, or by 0.04 × 10²¹ V/m² where it is small.", "The remaining notes are on the crystal's structure and ground state.", "The crystal lies 121 meV per atom above another structure of this formula, one built by analogy with a form of MnTe₂, in space group Pa-3.", "Another structure of this formula, one from the Materials Project in space group P-3m1, lies 17 meV per atom below the crystal.", "In its magnetic order, a distortion strains the crystal by up to 1.5% and shifts atoms by up to 0.04 Å, which is averaged out in the structure that is given.", "The search for the ground state has two passes, and its times and messages cover both. That descent is used where it ends clearly lower. The competing phases had no such descent, so a magnetic one may have a lower state too, which would raise the crystal against it.", "The filling of the orbitals can lower the symmetry, and so split sites and k-points that would be equivalent. The space group, polarity and names of k-points here are those of the structure with any slight distortion averaged out. To within 0.01 Å, the relaxed atoms themselves have the space group P2_1/m."]}, "run_times": {"this_property": ["r²SCAN+rVV10 single point with electric field gradients (12 atoms, 612 k-points, spin-polarised): 5.2 min on 16 vCPUs (Intel Xeon).", "r²SCAN+rVV10 single point with electric field gradients (12 atoms, 364 k-points, spin-polarised): 27 min on 4 vCPUs (Intel Xeon).", "r²SCAN+rVV10 single point (12 atoms, 364 k-points, spin-polarised): 23 min on 4 vCPUs (Intel Xeon).", "Together these used 4.8 vCPU-hours."]}}